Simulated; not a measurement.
{"material": "amorphous Al₀.₉Ta₀.₁O₁.₆ on monolayer MoS₂", "family": "amorphous insulators on monolayer channels", "design": {"channel": "MoS2", "host": "Al", "guest": "Ta", "share": 0.1, "nitrogen": 0}, "what": "one cell of amorphous Al₀.₉Ta₀.₁O₁.₆", "formula": "Al41Ta5O74", "method": "Quenched from the melt with the learned potential PET-MAD, which also gave the vibrations, and relaxed with its cell in r²SCAN (our DFT code). The gap with vibrations is from one snapshot, so its difference from the gap at rest is noisy. A gap is at Γ. It passes over one filled level for every 20 anions, and up to as many empty ones that are spread over fewer than ten atoms. Our DFT code is version 0.2.0, and VASP is version 6.6.1, in our patched build r10. PET-MAD gives forces in two ways, as the gradient of its energy and by a quicker direct prediction, which needn't agree with it. This cell was quenched with the gradient, and the glasses in the method's own check against measurements with the direct forces. The optical permittivity is from r²SCAN in VASP.", "check_against_measurements": {"summary": "This method failed its check, against 20 barriers for holes by photoemission on MoS₂ and WS₂ of one or more layers. A change of insulator was 1.31 eV off (root mean square), where 0.5 was allowed and predicting no change gives 1.28. The values were 1.0 eV off, and the worst, one each of TiO₂ and ZnO, 2.5 eV. Three changes of channel on silica were 0.95 eV off, against 0.57. Six conduction edges by internal photoemission were from 0.4 eV too low to 1.4 eV too high. These figures are from before hydrogen was tethered to the anions in the melt. The channel's gap, which the barrier for electrons subtracts, is unchecked, as are the density, the permittivity and the bonds.", "properties": {}}, "caveats": ["By our own rule, a cell is partly crystallised if its cations' strongest Bragg peak is over half a perfect crystal's. Glassy ones have 0.15 to 0.4 of it, and some lie between.", "The hybrid's gaps of these glasses can miss those of real films by about 2 eV either way. Silica's is 9.9 eV against a measured 8.9 (Afanas'ev and Stesmans, 2000)."], "quench_ps": 14.4, "partly_crystallised": false, "density_g_cm3": 3.804, "optical_permittivity_zz": 2.873, "gap_ev": {"r2scan": 4.864, "hse06": 5.946, "dielectric_dependent_pbe0": 7.685, "dielectric_dependent_pbe0_with_vibrations": 7.229}, "cations": {"Al": {"anions_around": 4.415, "median_bond_angstrom": 1.8}, "Ta": {"anions_around": 5.8, "median_bond_angstrom": 2.013}}, "largest_force_left_ev_angstrom": 0.028, "structure_from_learned_potential": {"lattice_angstrom": [[11.232, 0.0, 0.0], [0.0, 11.232, 0.0], [0.0, 0.0, 11.232]], "sites_fractional": [["O", 0.1655, 0.4649, 0.028], ["O", 0.8898, 0.338, 0.9572], ["O", 0.3449, 0.336, 0.3651], ["O", 0.5931, 0.9342, 0.2422], ["Al", 0.9981, 0.4642, 0.3104], ["O", 0.2429, 0.8084, 0.724], ["Al", 0.1434, 0.6014, 0.521], ["O", 0.6334, 0.1806, 0.1985], ["Al", 0.1764, 0.344, 0.1228], ["O", 0.2688, 0.0511, 0.7343], ["O", 0.6207, 0.637, 0.652], ["O", 0.8335, 0.8215, 0.2959], ["Al", 0.6027, 0.1549, 0.8521], ["O", 0.1729, 0.7107, 0.1082], ["Al", 0.5311, 0.5134, 0.0626], ["O", 0.161, 0.4089, 0.5307], ["Al", 0.6985, 0.3446, 0.6922], ["Al", 0.1333, 0.0897, 0.8125], ["Al", 0.1476, 0.0718, 0.0956], ["Al", 0.1222, 0.8722, 0.6329], ["Ta", 0.4595, 0.6328, 0.5377], ["O", 0.7994, 0.0641, 0.3193], ["Al", 0.4181, 0.2837, 0.7165], ["Al", 0.7641, 0.5873, 0.593], ["O", 0.036, 0.9682, 0.1032], ["Al", 0.6342, 0.0687, 0.3237], ["Al", 0.6039, 0.3226, 0.2549], ["O", 0.7748, 0.2159, 0.486], ["Al", 0.1952, 0.3143, 0.4088], ["O", 0.8473, 0.1277, 0.1018], ["O", 0.2968, 0.6375, 0.5071], ["Al", 0.9566, 0.296, 0.8145], ["O", 0.4639, 0.456, 0.9286], ["O", 0.7564, 0.8261, 0.824], ["O", 0.2666, 0.5987, 0.8951], ["O", 0.8794, 0.6117, 0.6873], ["Al", 0.7899, 0.8869, 0.6808], ["Al", 0.5419, 0.9108, 0.5342], ["O", 0.0912, 0.2155, 0.7034], ["O", 0.0432, 0.9829, 0.7227], ["O", 0.6884, 0.4807, 0.0637], ["O", 0.2855, 0.3611, 0.7751], ["Al", 0.1351, 0.6152, 0.9903], ["Al", 0.6091, 0.7624, 0.767], ["O", 0.8634, 0.8377, 0.5551], ["O", 0.8138, 0.0388, 0.6714], ["O", 0.411, 0.602, 0.7067], ["O", 0.4124, 0.9639, 0.5991], ["O", 0.3073, 0.3025, 0.0335], ["O", 0.6344, 0.8727, 0.6531], ["O", 0.1444, 0.5825, 0.6815], ["Al", 0.9017, 0.1745, 0.3913], ["Ta", 0.3197, 0.7199, 0.1792], ["O", 0.6207, 0.819, 0.0363], ["O", 0.1866, 0.9624, 0.5235], ["O", 0.6745, 0.6622, 0.2102], ["O", 0.5733, 0.2765, 0.3998], ["O", 0.9228, 0.3411, 0.3846], ["O", 0.6326, 0.1905, 0.701], ["Ta", 0.4115, 0.9827, 0.1987], ["Al", 0.6933, 0.8131, 0.1879], ["Al", 0.0025, 0.5784, 0.7672], ["Ta", 0.927, 0.752, 0.4305], ["O", 0.0364, 0.4226, 0.7797], ["Al", 0.9499, 0.2067, 0.0245], ["O", 0.3414, 0.8437, 0.2881], ["Al", 0.7425, 0.3908, 0.9508], ["O", 0.2115, 0.1604, 0.4443], ["O", 0.086, 0.2207, 0.0957], ["O", 0.7197, 0.4176, 0.295], ["O", 0.6732, 0.0401, 0.936], ["O", 0.0391, 0.5908, 0.4011], ["O", 0.2203, 0.0837, 0.9522], ["O", 0.5693, 0.6562, 0.8781], ["O", 0.0218, 0.6519, 0.8984], ["O", 0.4473, 0.1848, 0.844], ["Al", 0.3579, 0.164, 0.976], ["Al", 0.4894, 0.7661, 0.9752], ["Al", 0.3022, 0.4372, 0.9272], ["Al", 0.7318, 0.8951, 0.9624], ["O", 0.3894, 0.2054, 0.58], ["O", 0.9154, 0.5227, 0.1964], ["O", 0.8094, 0.633, 0.4495], ["Al", 0.2892, 0.0745, 0.5727], ["Al", 0.7694, 0.3645, 0.4342], ["O", 0.504, 0.517, 0.4327], ["Al", 0.4132, 0.468, 0.3161], ["O", 0.509, 0.7741, 0.4711], ["Al", 0.763, 0.539, 0.1991], ["O", 0.5284, 0.3911, 0.6956], ["O", 0.7005, 0.4477, 0.8141], ["O", 0.3198, 0.5788, 0.2678], ["Al", 0.2681, 0.6523, 0.75], ["Al", 0.7093, 0.1159, 0.5839], ["O", 0.4456, 0.6448, 0.0789], ["Al", 0.4333, 0.2188, 0.4254], ["O", 0.4693, 0.847, 0.8284], ["O", 0.6269, 0.03, 0.4816], ["Ta", 0.9182, 0.9686, 0.2241], ["O", 0.0713, 0.7512, 0.5451], ["O", 0.3874, 0.8527, 0.0708], ["O", 0.8509, 0.2626, 0.7087], ["O", 0.8084, 0.8995, 0.0991], ["Al", 0.0967, 0.0384, 0.4153], ["O", 0.2597, 0.054, 0.1989], ["O", 0.6611, 0.2555, 0.9613], ["O", 0.9825, 0.106, 0.5092], ["Al", 0.1511, 0.3687, 0.6841], ["O", 0.1335, 0.3789, 0.2741], ["Al", 0.9548, 0.1155, 0.6613], ["Al", 0.698, 0.1383, 0.0639], ["O", 0.0151, 0.1112, 0.293], ["O", 0.9963, 0.1534, 0.8839], ["O", 0.4547, 0.0832, 0.0669], ["Al", 0.3585, 0.9177, 0.741], ["O", 0.0234, 0.8996, 0.3526], ["O", 0.4553, 0.0858, 0.3382], ["O", 0.4976, 0.4209, 0.1908], ["O", 0.7351, 0.4348, 0.5671], ["Al", 0.5411, 0.5209, 0.7935]]}, "structure_after_r2scan": {"lattice_angstrom": [[11.495, 0.396, -0.05], [0.396, 10.985, -0.011], [-0.05, -0.011, 11.057]], "sites_fractional": [["O", 0.1536, 0.4754, 0.0186], ["O", 0.9012, 0.3526, 0.9445], ["O", 0.3434, 0.3286, 0.3616], ["O", 0.5862, 0.9365, 0.2649], ["Al", 0.9933, 0.4629, 0.3142], ["O", 0.2513, 0.8112, 0.7228], ["Al", 0.1491, 0.6016, 0.5149], ["O", 0.6425, 0.1638, 0.182], ["Al", 0.1702, 0.352, 0.1161], ["O", 0.2738, 0.0555, 0.7226], ["O", 0.6136, 0.626, 0.6546], ["O", 0.8396, 0.8207, 0.27], ["Al", 0.6033, 0.163, 0.854], ["O", 0.1693, 0.7263, 0.1047], ["Al", 0.5296, 0.5015, 0.0591], ["O", 0.1654, 0.4235, 0.5254], ["Al", 0.7025, 0.3376, 0.69], ["Al", 0.144, 0.1014, 0.804], ["Al", 0.1507, 0.0682, 0.0874], ["Al", 0.1339, 0.8746, 0.6262], ["Ta", 0.4585, 0.624, 0.5361], ["O", 0.8052, 0.0669, 0.3249], ["Al", 0.4149, 0.2911, 0.7163], ["Al", 0.7593, 0.6003, 0.5899], ["O", 0.0364, 0.9737, 0.0924], ["Al", 0.6476, 0.0735, 0.3261], ["Al", 0.6103, 0.3061, 0.2457], ["O", 0.7686, 0.2179, 0.4935], ["Al", 0.1966, 0.3173, 0.4074], ["O", 0.8639, 0.1533, 0.108], ["O", 0.2975, 0.6374, 0.5056], ["Al", 0.9663, 0.3058, 0.7968], ["O", 0.4628, 0.4514, 0.925], ["O", 0.7463, 0.815, 0.8336], ["O", 0.2667, 0.6093, 0.9007], ["O", 0.8598, 0.6721, 0.6864], ["Al", 0.7992, 0.8487, 0.6811], ["Al", 0.5504, 0.9002, 0.5269], ["O", 0.1064, 0.2472, 0.7238], ["O", 0.0587, 0.9861, 0.722], ["O", 0.6854, 0.4755, 0.069], ["O", 0.2862, 0.381, 0.7733], ["Al", 0.1311, 0.6326, 0.9845], ["Al", 0.6079, 0.7584, 0.7711], ["O", 0.8567, 0.8506, 0.5304], ["O", 0.8133, 0.0125, 0.6837], ["O", 0.4118, 0.6037, 0.709], ["O", 0.4235, 0.9526, 0.6005], ["O", 0.3046, 0.3109, 0.0338], ["O", 0.6465, 0.8485, 0.6433], ["O", 0.1471, 0.5846, 0.6843], ["Al", 0.9009, 0.1716, 0.4024], ["Ta", 0.3163, 0.7191, 0.1743], ["O", 0.6271, 0.8103, 0.0529], ["O", 0.199, 0.9533, 0.5114], ["O", 0.6671, 0.6612, 0.2394], ["O", 0.5694, 0.2276, 0.3753], ["O", 0.9267, 0.3412, 0.397], ["O", 0.6402, 0.1868, 0.7023], ["Ta", 0.3977, 0.9803, 0.2224], ["Al", 0.6842, 0.8114, 0.2078], ["Al", 0.9916, 0.6095, 0.7546], ["Ta", 0.9297, 0.7554, 0.4171], ["O", 0.0023, 0.4496, 0.7436], ["Al", 0.9583, 0.2162, 0.0147], ["O", 0.3386, 0.8299, 0.2972], ["Al", 0.7504, 0.389, 0.9508], ["O", 0.1958, 0.1661, 0.4534], ["O", 0.0917, 0.2247, 0.0876], ["O", 0.7121, 0.4036, 0.3033], ["O", 0.6547, 0.0354, 0.9332], ["O", 0.0423, 0.5947, 0.3941], ["O", 0.23, 0.0847, 0.9483], ["O", 0.5709, 0.6506, 0.8841], ["O", 0.022, 0.6792, 0.887], ["O", 0.4493, 0.1925, 0.8501], ["Al", 0.3594, 0.1655, 0.9802], ["Al", 0.4963, 0.7653, 0.9857], ["Al", 0.3031, 0.444, 0.9281], ["Al", 0.7188, 0.8914, 0.9666], ["O", 0.3895, 0.2071, 0.5818], ["O", 0.9005, 0.5141, 0.2018], ["O", 0.8193, 0.6307, 0.4483], ["Al", 0.3015, 0.0669, 0.5544], ["Al", 0.7806, 0.3706, 0.4425], ["O", 0.4981, 0.4978, 0.4309], ["Al", 0.4092, 0.458, 0.3097], ["O", 0.5112, 0.7608, 0.4664], ["Al", 0.7512, 0.5317, 0.2096], ["O", 0.528, 0.3885, 0.6895], ["O", 0.6971, 0.4433, 0.8133], ["O", 0.3118, 0.5695, 0.2559], ["Al", 0.2701, 0.653, 0.7502], ["Al", 0.7145, 0.1011, 0.5878], ["O", 0.4507, 0.6411, 0.0831], ["Al", 0.433, 0.2104, 0.4296], ["O", 0.4755, 0.851, 0.8352], ["O", 0.6321, 0.0228, 0.4835], ["Ta", 0.9227, 0.9789, 0.2145], ["O", 0.0686, 0.7541, 0.5477], ["O", 0.3896, 0.8548, 0.0793], ["O", 0.8557, 0.2482, 0.7085], ["O", 0.7892, 0.9511, 0.0943], ["Al", 0.0984, 0.0398, 0.4164], ["O", 0.2406, 0.0406, 0.2109], ["O", 0.6847, 0.2489, 0.9569], ["O", 0.9799, 0.0961, 0.5218], ["Al", 0.1486, 0.3989, 0.6854], ["O", 0.1291, 0.3802, 0.2713], ["Al", 0.9399, 0.095, 0.6778], ["Al", 0.7255, 0.1166, 0.0581], ["O", 0.0109, 0.1138, 0.2968], ["O", 0.999, 0.1497, 0.8745], ["O", 0.434, 0.0894, 0.0982], ["Al", 0.3638, 0.9179, 0.741], ["O", 0.0226, 0.8961, 0.3452], ["O", 0.4059, 0.0622, 0.3813], ["O", 0.4993, 0.4083, 0.1873], ["O", 0.7474, 0.442, 0.5771], ["Al", 0.5418, 0.5187, 0.7914]]}, "run_times": ["r²SCAN and HSE06 on the channel in our DFT code, 2 runs (3 to 12 atoms): 8 to 30 s each on 16 vCPUs (AMD EPYC, Intel Xeon).", "melt and quench of the film with PET-MAD, 16 runs (142 atoms): 1,902 to 4,614 s each on 4 vCPUs (AMD EPYC).", "relaxation of the sheet on the film with PET-MAD and D3, 16 runs (178 atoms): 431 to 839 s each on 4 vCPUs (AMD EPYC).", "r²SCAN+rVV10 relaxation of the stack in our DFT code, 16 runs (178 atoms): 46 to 203 s each on 16 vCPUs (AMD EPYC, Intel Xeon).", "melt, quench and vibrations of the glass with PET-MAD, on its energy's gradient, 6 runs (120 atoms): 2,343 to 4,882 s each on 4 vCPUs (AMD EPYC, Intel Xeon).", "r²SCAN relaxation of the glass in our DFT code, 6 runs (120 atoms): 90 to 386 s each on 16 vCPUs (AMD EPYC, Intel Xeon).", "levels of the glass in our DFT code, once with HSE06 and twice with dielectric-dependent PBE0, 6 runs (120 atoms): 142 to 368 s each on 16 vCPUs (AMD EPYC)."]}